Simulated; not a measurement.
{"formula": "NiFeCrO4", "space_group": "P4_122", "property": "a calculation that gave no result", "of": {"calculation": "magnetocrystalline anisotropy", "settings": {"functional": "r2SCAN", "self-consistent": false}}, "method": {"name": "magnetocrystalline anisotropy, for the crystal as relaxed in r²SCAN+U (U = 2.4 eV on Ni, 2.5 eV on Fe and 1 eV on Cr)", "program": "dft"}, "notes": ["The remaining notes are on the crystal's structure and ground state.", "In our tests on oxides, the gap in r²SCAN with a U missed measured ones by 0.5 eV on average, and was about as often too wide as too narrow.", "r²SCAN+U can choose the wrong magnetic order, or give one to a crystal that really has none."], "structure": {"cell": {"a": 5.879, "c": 8.306}, "sites": [["Ni", "4a", 0, 0.2473, 0], ["Fe", "4c", 0.2515, 0.2515, 0.375], ["Cr", "4b", 0.5, 0.2465, 0], ["O", "8d", 0.0146, 0.2582, 0.7522], ["O", "8d", 0.2585, 0.4859, 0.9886]], "relaxed_in": "r²SCAN+U (U = 2.4 eV on Ni, 2.5 eV on Fe and 1 eV on Cr)", "starting_structure": "a calculated one from the Open Quantum Materials Database"}, "ground_state": {"method": "r²SCAN+U", "program": "dft", "energy_above_hull_meV_per_atom": 0, "magnetic_order": "ferrimagnetic"}, "notes_on_the_results": {"notes": ["The anisotropy is not settled, since the spins' response to spin–orbit coupling comes out unstable. An unstable response may be the method's fault, or the calculated collinear order may be no minimum."]}, "run_times": {"this_calculation": ["r²SCAN single point with force-theorem magnetic anisotropy, stopped by an error, 3 runs (28 atoms, 32 k-points, spin-polarised): 62 s to 2.5 min each on 16 vCPUs, summing to 5.0 min."]}}